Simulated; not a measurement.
{"formula": "Pd5Au2Te", "space_group": "I4/mmm", "property": "band gap", "method": {"name": "HSE06, without phonons or spin–orbit coupling", "program": "dft", "known_error": "In our tests HSE06 closed several narrow gaps, of up to 0.3 eV, and an optical one of 0.75 eV. A zero can also be false where the real crystal has a lower symmetry."}, "notes": ["The calculation keeps the crystal's symmetry, so it could miss a gap that needs orbitals or charges to order, or atoms to pair."], "values": {"band_gap_eV": 0.0, "band_gap_with_spin_orbit_eV": null}, "structure": {"cell": {"a": 4.132, "c": 15.338}, "sites": [["Pd", "2a", 0, 0, 0], ["Pd", "8g", 0, 0.5, 0.1236], ["Au", "4e", 0, 0, 0.2495], ["Te", "2b", 0, 0, 0.5]], "relaxed_in": "r²SCAN", "starting_structure": "a calculated one from the Alexandria database"}, "ground_state": {"method": "r²SCAN", "program": "dft", "energy_above_hull_meV_per_atom": 29, "band_gap_eV": 0.0, "band_gap_with_spin_orbit_eV": 0.0, "magnetic_order": "none"}, "notes_on_the_results": {"notes": ["HSE06 with spin–orbit coupling wasn't run, since so plain a metal would have no gap with it either."]}, "run_times": {"this_property": ["HSE06 single point with band energies (8 atoms, 147 k-points, bands at 8 k-points): 22 s on 16 vCPUs (AMD EPYC).", "HSE06 single point (8 atoms, 147 k-points): 19 s on 16 vCPUs (AMD EPYC).", "Together these used 11 vCPU-minutes."]}}